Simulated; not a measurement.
{"formula": "Sc4ZnS2", "space_group": "Cmcm", "property": "relaxed structure and formation energy", "method": {"name": "r²SCAN", "program": "dft", "known_error": "On compounds other than oxides and halides in our tests, it missed measured formation enthalpies by 0.06 eV per atom and volumes by 1.6% on average. Its competing phases and elements may have used any of our builds. Put on one zero, their energies agreed within 0.13 meV per atom in nine of ten, but about one magnetic run in fifty ended in another state."}, "notes": ["A learned potential took the relaxation's first steps, and DFT finished it. No distortion of lower symmetry was looked for, except any that an order of spins or orbitals brings, so the crystal may be unstable against one.", "The hull is built from a list of measured and predicted phases of these elements, in the same method. Most of those were relaxed by a learned potential and then loosely by DFT, which in a few left the potential's cell as it was.", "In our tests the cohesive energies of 22 transition metals missed by 0.4 eV per atom on average, and a compound carries its elements' errors in proportion.", "The states at the Fermi level are averaged over about 0.1 eV.", "A label such as Sc1 counts that element's sites, in the structure's order.", "The formation energy is relative to hcp Sc (ferromagnetic in r²SCAN, unlike the real metal; the moments lower that metal by about 40 meV per Sc atom), hcp Zn and orthorhombic S₈.", "Our list of phases has no other structure of this formula, so none was compared."], "values": {"formation_energy_eV_per_atom": -1.338, "energy_above_hull_meV_per_atom": 8, "cohesive_energy_eV_per_atom": 4.69, "band_gap_eV": 0.0, "states_at_fermi_level_per_eV_per_atom": 0.73, "unenhanced_sommerfeld_coefficient_mJ_per_K2_per_mol_of_atoms": 1.71, "density_g_per_cm3": 3.75, "volume_Å3_per_atom": 19.57, "magnetic_order": "none", "dimensions_of_bonding": 3, "is_polar": false, "nearest_neighbours_Å": {"Sc–S": 2.53, "Sc–Zn": 2.77}, "neighbours": {"Sc1": "4 S at 2.56 Å, 2 Zn at 3.40 Å and 12 Sc at 3.57 to 3.71 Å", "Sc2": "2 S at 2.54 Å, 2 Zn at 2.77 Å and 10 Sc (4 at 3.45, 2 at 3.66 and 4 at 3.71 Å)", "Sc3": "3 S (1 at 2.53 and 2 at 2.56 Å), 2 Zn at 2.83 Å and 10 Sc at 3.22 to 3.66 Å", "Zn": "8 Sc (2 at 2.77, 4 at 2.83 and 2 at 3.40 Å)", "S": "6 Sc (1 at 2.53, 1 at 2.54 and 4 at 2.56 Å) [SSc₆ octahedron, angles 85 to 93°]"}, "shortest_distances_of_other_pairs_Å": {"Zn–Zn": 3.66}, "lowest_mixture_of_other_formulas": [{"formula": "ZnSc6S4", "space_group": "Cmcm", "share_of_atoms": 0.786, "formation_energy_eV_per_atom": -1.633, "structure_is_from": "Alexandria"}, {"formula": "Sc2Zn", "space_group": "Pnma", "share_of_atoms": 0.214, "formation_energy_eV_per_atom": -0.295, "structure_is_from": "OQMD"}], "energy_above_that_mixture_meV_per_atom": 8}, "structure": {"cell": {"a": 3.658, "b": 11.944, "c": 12.542}, "sites": [["Sc", "4a", 0, 0, 0], ["Sc", "4c", 0, 0.4351, 0.25], ["Sc", "8f", 0, 0.2701, 0.6218], ["Zn", "4c", 0, 0.1098, 0.25], ["S", "8f", 0, 0.364, 0.0589]], "relaxed_in": "r²SCAN", "before_relaxation": {"source": "a calculated one from the Alexandria database", "space_group": "Cmcm", "cell": {"a": 3.674, "b": 11.961, "c": 12.558}, "sites": [["Sc", "4a", 0, 0, 0], ["Sc", "4c", 0, 0.4357, 0.25], ["Sc", "8f", 0, 0.2698, 0.6207], ["Zn", "4c", 0, 0.1102, 0.25], ["S", "8f", 0, 0.3643, 0.0595]]}}, "notes_on_the_results": {"notes": ["Through its 4 S, Sc1 shares edges with 4 Sc, and corners with 12 Sc (Sc–S–Sc 91 to 179°). Through its 2 S, Sc2 shares corners with 10 Sc (Sc–S–Sc 85 to 173°). Through its 3 S, Sc3 shares edges with 3 Sc, and corners with 9 Sc (Sc–S–Sc 85 to 179°). That count leaves out Zn.", "The relaxed crystal is itself among the listed phases, one from Alexandria.", "No lower state came from starting with parallel or opposed spins."]}, "run_times": {"relaxation_and_ground_state": ["The learned potential PET-MAD, first guess at the structure, which DFT may not use (14 atoms): 15 s on 4 vCPUs (AMD EPYC).", "r²SCAN single point, 2 runs (14 atoms): 21 s (180 k-points, light settings) and 23 s (40 k-points, spin-polarised) on 4 vCPUs.", "r²SCAN single point, 10 runs: from 11 s (14 atoms, 324 k-points) to 28 s (14 atoms, 180 k-points, spin-polarised, light settings) on 16 vCPUs (AMD EPYC), summing to 2.9 min.", "r²SCAN relaxation (14 atoms, 180 k-points, 5 steps): 14 s on 16 vCPUs (AMD EPYC).", "r²SCAN single point with band energies (14 atoms, 192 k-points, bands at 147 k-points): 17 s on 16 vCPUs (AMD EPYC).", "Together these used 58 vCPU-minutes."]}}